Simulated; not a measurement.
{"formula": "Bi2ZnTiO6", "space_group": "Cm", "property": "refractive index and optical absorption", "method": {"name": "r²SCAN+rVV10 by independent particles, moved to HSE06's gap, without excitons, local fields, phonons or spin–orbit coupling", "program": "our DFT code", "known_error": "In our tests on 54 crystals with direct gaps over 1.2 eV, it missed the refractive index measured below the gap by 3% on average, while Abbe numbers were about a quarter too high, and absorption near the edge was often only half the measured."}, "notes": ["If p, d or f levels of Bi form a band edge, spin–orbit coupling mixes them, which can brighten a weak or forbidden transition, though not one that parity forbids, and can shrink the spread between polarisations.", "The onsets share the error of HSE06's gap. In our tests on 25 oxides of early transition metals to which it gave 2 to 4 eV, HSE06 missed the measured gap, mostly an edge of absorption, by 0.4 eV on average, and was usually too wide.", "Coordinates of k are in the reciprocal axes of the conventional cell.", "The remaining notes are on the crystal's structure and ground state.", "The gap in r²SCAN+rVV10 is typically 20 to 30% too narrow, by our tests.", "With spin–orbit coupling a gap in r²SCAN+rVV10 is usually too narrow, so it needn't be nearer the real one than the gap without."], "caution": "Some of these results are doubtful; see the notes after them.", "structure": {"cell": {"a": 5.399, "b": 5.348, "c": 9.383, "beta": 90.9}, "sites": [["Bi", "2a", 0, 0, 0], ["Bi", "2a", 0.0687, 0, 0.534], ["Zn", "2a", 0.4972, 0, 0.7973], ["Ti", "2a", 0.4981, 0, 0.3105], ["O", "2a", 0.4568, 0, 0.5896], ["O", "2a", 0.4982, 0, 0.1291], ["O", "4b", 0.2289, 0.2408, 0.3674], ["O", "4b", 0.2452, 0.2496, 0.8741]], "relaxed_in": "r²SCAN+rVV10", "starting_structure": "a calculated one from the Materials Project"}, "values": {"refractive_index_at_long_wavelengths": 2.21, "electronic_permittivity": 4.89, "refractive_index_at_589_nm": 2.28, "refractive_index_at_589_nm_by_polarisation": {"at 31° from c": 2.25, "at 32° from a": 2.28, "along b": 2.3}, "birefringence_at_long_wavelengths": 0.045, "birefringence_at_589_nm": 0.057, "abbe_number": 26, "onset_of_direct_absorption_at_1_per_μm_eV": 4.11, "onset_above_band_gap_eV": 1.49, "onset_of_direct_absorption_at_10_per_μm_eV": 4.78, "direct_absorption_at_589_nm_per_μm": 0, "efficiency_of_an_ideal_solar_cell_0.5_μm_thick_by_direct_absorption_percent": 0.0}, "ground_state": {"method": "r²SCAN+rVV10", "program": "our DFT code", "energy_above_hull_meV_per_atom": 41, "magnetic_order": "none"}, "notes_on_the_results": {"notes": ["Every transition is moved up by 1.35 eV, which makes the least direct gap 3.71 eV, as in HSE06. The band gap in HSE06 is 2.62 eV, and without phonons nothing is absorbed between the two.", "The transition across r²SCAN+rVV10's least direct gap, at the zone-boundary point k = (1, 0, 0), is weak: its Kane energy 2|p|²/m is 0.01 eV, as a mean over polarisations. The first transition at that point whose mean Kane energy is 1 eV or more lies 2.65 eV higher.", "Direct absorption that is under 1 per μm, but can still matter in a thick piece, begins at the least direct gap of 3.71 eV.", "Some polarisation reaches 1 per μm at 4.03 eV, and at 4.16 eV all of them do, a spread of 0.13 eV.", "Up to 11 eV, the mean ε₂, smoothed, has a peak of 8.9 at 8.7 eV.", "Sunlight (AM1.5G) offers 4.8 mA/cm² above the band gap of 2.62 eV, of which a film 500 nm thick on a mirror, with no reflection at its front, absorbs 0.0. With only the radiative loss of a perfect absorber with that gap, a film's efficiency would be 0.0%. That counts only direct absorption. With so indirect a gap a real film also absorbs with a phonon's help, as silicon does, and could be far more efficient.", "Spin–orbit coupling, which is left out, narrows the least direct gap by 0.19 eV, and may move the onsets by as much.", "The remaining notes are on the crystal's structure and ground state.", "Only estimates put some other structures of this formula higher, so one may still be lower. They rest partly on a stored DFT result in VASP's r²SCAN+rVV10, shifted by a fit to the scale of our DFT code's r²SCAN+rVV10, and partly on structures that a learned potential relaxed, and DFT didn't."]}, "run_times": {"this_property": ["Our DFT code, HSE06 single point (10 atoms, 72 k-points): 30 s on 16 vCPUs (Intel Xeon).", "Our DFT code, r²SCAN+rVV10 single point with independent-particle optics, 2 runs (10 atoms, 128 k-points): 46 s (1 k-point for the optics, 20 empty bands) and 16 min (35 empty bands) on 4 vCPUs.", "Together these used 74 vCPU-minutes."]}}